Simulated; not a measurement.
{"formula": "YbCl2", "space_group": "Pbca", "property": "relaxed structure and ground state", "method": {"name": "PBE+D3", "program": "dft", "in_general": "The crystal is relaxed with density functional theory in a plane-wave PAW code, using PBE+D3, with spin. That is PBE, a GGA functional, with the D3(BJ) correction for dispersion forces. DFT starts from a learned potential's guess (PET-MAD or PET-OMat) where that lies near the starting structure, and from the starting structure too where the guess goes far. A few collinear magnetic orders are tried wherever a moment survives, and the relaxation keeps the starting symmetry unless such an order lowers it. All this is at 0 K, for perfectly ordered crystals, without zero-point energy, spin–orbit coupling or a Hubbard U."}, "caution": "Some of these results are doubtful; see the notes after them.", "values": {"volume_Å3_per_atom": 24.49, "density_g_per_cm3": 5.51, "formation_energy_eV_per_atom": -2.415, "band_gap_eV": 1.03, "least_direct_gap_eV": 1.03, "magnetic_order": "none"}, "structure": {"cell": {"a": 6.616, "b": 12.897, "c": 6.889}, "sites": [["Yb", "8c", 0.2286, 0.1114, 0.0472], ["Cl", "8c", 0.0035, 0.0321, 0.7341], ["Cl", "8c", 0.1549, 0.7038, 0.39]], "relaxed_in": "PBE+D3", "starting_structure": "a calculated one from the Materials Project", "before_relaxation": {"space_group": "Pbca", "cell": {"a": 6.635, "b": 13.047, "c": 6.851}, "sites": [["Yb", "8c", 0.2323, 0.1123, 0.0446], ["Cl", "8c", 0.0001, 0.0276, 0.7378], ["Cl", "8c", 0.1372, 0.7086, 0.379]]}}, "notes_on_the_results": {"notes": ["Relaxed YbCl₂: space group Pbca, 24 atoms in the primitive cell, 24.49 Å³ per atom, 5.51 g/cm³", "Neighbours: Yb has 7 Cl at 2.73 to 2.87 Å. Cl1 has 4 Yb at 2.81 to 2.87 Å. Cl2 has 3 Yb (1 at 2.73, 1 at 2.76 and 1 at 2.84 Å).", "DFT ends in this structure both from the starting structure and from a learned potential's guess.", "Formation energy: −2.415 eV per atom, from fcc Yb (space group Fm-3m) and Cl₂ molecules.", "Magnetism: no moments survive from a start with parallel spins.", "Band gap (PBE+D3): 1.03 eV, direct, at Γ. The valence bands are as high at the zone-boundary point k = (0.5, 0, 0), to within 0.01 eV. But PBE puts ytterbium's filled 4f states too high, so the real gap may be much wider. Here k is in the reciprocal axes of the conventional cell."], "on_the_method": {"caveats": ["The valence bands are as high at the zone-boundary point k = (0.5, 0, 0), to within 0.01 eV. But PBE puts ytterbium's filled 4f states too high, so the real gap may be much wider."]}}, "run_times": {"this_calculation": ["PBE+D3 single point, 3 runs (24 atoms): from 19 s (64 k-points) to 91 s (18 k-points, spin-polarised) on 4 vCPUs, summing to 3.2 min.", "PBE+D3 relaxation (24 atoms, 36 k-points, 5 steps): 22 s on 16 vCPUs (AMD EPYC).", "PBE+D3 relaxation (24 atoms, 18 k-points, 5 steps): 47 s on 4 vCPUs (AMD EPYC).", "PBE+D3 single point with band energies (24 atoms, 18 k-points, bands at 48 k-points): 18 s on 16 vCPUs (AMD EPYC).", "PBE+D3 single point with band energies (24 atoms, 18 k-points, bands at 22 k-points): 27 s on 4 vCPUs (AMD EPYC).", "s-dftd3, D3 dispersion energies at several volumes (24 atoms): 1 s on 4 vCPUs (AMD EPYC).", "Together these used 28 vCPU-minutes."]}}